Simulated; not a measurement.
{"formula": "Mg30FeCrO32", "space_group": "Pmmm", "property": "barrier to an ion's migration", "of": {"ion": "Mg", "charge": 2, "mechanism": "vacancy", "path": "the easiest"}, "method": {"name": "r²SCAN+U (U = 2.5 eV on Fe and 1 eV on Cr) in a supercell, on paths from nudged elastic bands in the learned potential PET-OMat", "program": "The DFT code, with UPET 0.3.1 and ASE 3.30 for the paths", "known_error": "For doubly charged ions in magnets we have compared only two barriers with measurements, and r²SCAN+U was within the measured range for Co in CoO, and 0.4 eV above it for Ni in NiO, both with no search for lower electronic states, though with a search like this calculation's NiO's is only 0.2 eV above it; the higher of those measured barriers is about 1.6 eV."}, "notes": ["Those differ slightly, which adds to the error of any difference between the runs, and can by itself fail a check.", "The barrier is the least energy, above the lowest form of one isolated vacancy, at which the hops that were found join into an endless path. The energy to make the vacancy, its binding to other defects, and zero-point motion are left out.", "The supercell has 64 atoms and repeats every 8.4 Å, with the crystal's lattice held. The vacancy is made by removing Mg²⁺, against a uniform background charge, so no polaron goes with it.", "The potential's own figures come from structures that the learned potential PET-OMat relaxed and DFT didn't. The potential was trained on PBE, and has no notion of charge.", "The limiting hop is that of DFT's path, and needn't be the one that sets the potential's own barrier.", "Within one search, any second potential only recalculates the energies, with no atom moved, and its figures aren't given here.", "An element's sites are numbered in the order in which the structure lists them.", "The search follows a limited number of forms and hops, and can miss a lower path.", "Fixed settings of the search for hops, unless a run says otherwise: BFGS relaxes the defect's forms to 0.015 eV/Å or for 150 steps, whichever comes first. Each hop is first relaxed halfway along, in up to 5 of the roomiest ways past the atoms in between. Only hops that may bear on a barrier, and a few more, get a band, by one of those ways. Another way gets one only if its middle lies below that band's top, so a lower way can be missed. A band starts with 5 to 9 images between its ends, and has springs of 1 eV/Å² and the improved tangent. FIRE moves it to 0.3 eV/Å or for 25 steps, and then, with its top image climbing and looser limits for the others, to 0.04 eV/Å or for 80 steps. A band that passes a resting place is split there. A top image that hasn't settled is then moved on its own, by BFGS. A hop is given up if its ends relax to other places, if over 0.12 eV/Å is left on its top image, or if an atom jumps over 2.2 Å between images. In a larger cell BFGS relaxes each form and saddle to 0.01 eV/Å or for 110 steps, with a saddle kept from moving along its unstable mode, or along its band if none is found. It counts as lost there if its fastest atom's distance to one of its 4 nearest neighbours changes by over 0.3 Å. Any band still running 120 minutes into the search is stopped, and so is any relaxation at 180 minutes.", "Fixed settings of the denser bands in PET-OMat: up to 12 hops that still have no saddle, and may decide the easiest path or the barrier that was asked for, get such bands from two starts, and keep the lower. Those have 7 to 35 images between their ends, whatever number the run has set, and springs of 5 eV/Å². FIRE moves them whole for up to 250 steps, and only then do their top images climb, by BFGS. They are given up 220 minutes into the search, and in this potential the search's other two limits on time are 180 minutes longer than usual.", "Fixed settings of DFT's correction of a hop: it takes up to 10 quasi-Newton steps, which start from the potential's force constants and move no atom over 0.2 Å. They end once the next is predicted to change the energy by under 0.02 eV, or 0.06 after the last that is allowed, and that change is added. A saddle whose first forces reach 0.15 eV/Å (rms) is also tested by a step off it, if any step is left.", "The remaining notes are on the crystal's structure and ground state.", "In our tests on oxides, the gap in r²SCAN with a U missed measured ones by 0.5 eV on average, and was about as often too wide as too narrow.", "r²SCAN+U can choose the wrong magnetic order, or give one to a crystal that really has none.", "With a U, an order of the d orbitals can distort a crystal far more than it really does."], "caution": "Some of these results are doubtful; see the notes after them.", "structure": {"cell": {"a": 8.384, "b": 8.439, "c": 8.48}, "sites": [["Mg", "1a", 0, 0, 0], ["Mg", "1b", 0.5, 0, 0], ["Mg", "1c", 0, 0, 0.5], ["Mg", "1d", 0.5, 0, 0.5], ["Mg", "1e", 0, 0.5, 0], ["Mg", "1h", 0.5, 0.5, 0.5], ["Mg", "4u", 0, 0.25, 0.2485], ["Mg", "4v", 0.5, 0.2504, 0.2498], ["Mg", "4w", 0.2501, 0, 0.25], ["Mg", "4x", 0.2492, 0.5, 0.2493], ["Mg", "4y", 0.2501, 0.2484, 0], ["Mg", "4z", 0.2501, 0.2485, 0.5], ["Fe", "1f", 0.5, 0.5, 0], ["Cr", "1g", 0, 0.5, 0.5], ["O", "2i", 0.2495, 0, 0], ["O", "2j", 0.2505, 0, 0.5], ["O", "2k", 0.2523, 0.5, 0], ["O", "2l", 0.2466, 0.5, 0.5], ["O", "2m", 0, 0.2482, 0], ["O", "2n", 0, 0.2448, 0.5], ["O", "2o", 0.5, 0.243, 0], ["O", "2p", 0.5, 0.2501, 0.5], ["O", "2q", 0, 0, 0.2497], ["O", "2r", 0, 0.5, 0.2364], ["O", "2s", 0.5, 0, 0.2511], ["O", "2t", 0.5, 0.5, 0.258], ["O", "8A", 0.25, 0.2505, 0.2501]], "relaxed_in": "r²SCAN+U (U = 2.5 eV on Fe and 1 eV on Cr)", "starting_structure": "a calculated one from the Materials Project"}, "values": {"barrier_eV": 2.22, "path_crosses_the_crystal": "along c", "hops_calculated_in_DFT": [{"between": "Mg9 and Mg11", "length_Å": 2.98, "direction": "along ⟨011⟩", "saddle_above_the_lowest_form_eV": 2.2}, {"between": "Mg12 and Mg9", "length_Å": 2.98, "direction": "along ⟨011⟩", "saddle_above_the_lowest_form_eV": 2.22}, {"between": "Mg10 and Mg11", "length_Å": 3.0, "direction": "along ⟨011⟩", "saddle_above_the_lowest_form_eV": 2.23}, {"between": "Mg5 and Mg10", "length_Å": 2.97, "direction": "along ⟨101⟩", "saddle_above_the_lowest_form_eV": 2.25}, {"between": "Mg5 and Mg7", "length_Å": 2.98, "direction": "along ⟨011⟩", "saddle_above_the_lowest_form_eV": 2.25}, {"between": "Mg6 and Mg8", "length_Å": 2.99, "direction": "along ⟨011⟩", "saddle_above_the_lowest_form_eV": 2.26}, {"between": "Mg6 and Mg10", "length_Å": 2.99, "direction": "along ⟨101⟩", "saddle_above_the_lowest_form_eV": 2.26}, {"between": "Mg10 and Mg8", "length_Å": 2.98, "direction": "along ⟨110⟩", "saddle_above_the_lowest_form_eV": 2.27}, {"between": "Mg10 and Mg12", "length_Å": 3.0, "direction": "along ⟨011⟩", "saddle_above_the_lowest_form_eV": 2.27}, {"between": "Mg12 and Mg7", "length_Å": 2.99, "direction": "along ⟨101⟩", "saddle_above_the_lowest_form_eV": 2.29}, {"between": "Mg10 and Mg7", "length_Å": 2.97, "direction": "along ⟨110⟩", "saddle_above_the_lowest_form_eV": 2.29}, {"between": "Mg3 and Mg7", "length_Å": 3.0, "direction": "along ⟨011⟩", "saddle_above_the_lowest_form_eV": 2.3}, {"between": "Mg7 and Mg11", "length_Å": 2.97, "direction": "along ⟨101⟩", "saddle_above_the_lowest_form_eV": 2.3}, {"between": "Mg12 and Mg8", "length_Å": 2.98, "direction": "along ⟨101⟩", "saddle_above_the_lowest_form_eV": 2.31}, {"between": "Mg6 and Mg12", "length_Å": 2.98, "direction": "along ⟨110⟩", "saddle_above_the_lowest_form_eV": 2.31}, {"between": "Mg2 and Mg8", "length_Å": 2.99, "direction": "along ⟨011⟩", "saddle_above_the_lowest_form_eV": 2.32}, {"between": "Mg3 and Mg12", "length_Å": 2.97, "direction": "along ⟨110⟩", "saddle_above_the_lowest_form_eV": 2.32}, {"between": "Mg8 and Mg4", "length_Å": 2.99, "direction": "along ⟨011⟩", "saddle_above_the_lowest_form_eV": 2.32}, {"between": "Mg5 and Mg11", "length_Å": 2.98, "direction": "along ⟨110⟩", "saddle_above_the_lowest_form_eV": 2.34}, {"between": "Mg8 and Mg9", "length_Å": 2.98, "direction": "along ⟨110⟩", "saddle_above_the_lowest_form_eV": 2.34}, {"between": "Mg3 and Mg9", "length_Å": 2.98, "direction": "along ⟨101⟩", "saddle_above_the_lowest_form_eV": 2.35}, {"between": "Mg12 and Mg4", "length_Å": 2.96, "direction": "along ⟨110⟩", "saddle_above_the_lowest_form_eV": 2.36}, {"between": "Mg9 and Mg7", "length_Å": 2.97, "direction": "along ⟨110⟩", "saddle_above_the_lowest_form_eV": 2.39}, {"between": "Mg2 and Mg11", "length_Å": 2.96, "direction": "along ⟨110⟩", "saddle_above_the_lowest_form_eV": 2.39}, {"between": "Mg2 and Mg9", "length_Å": 2.98, "direction": "along ⟨101⟩", "saddle_above_the_lowest_form_eV": 2.4}, {"between": "Mg7 and Mg1", "length_Å": 2.98, "direction": "along ⟨011⟩", "saddle_above_the_lowest_form_eV": 2.4}, {"between": "Mg9 and Mg1", "length_Å": 2.98, "direction": "along ⟨101⟩", "saddle_above_the_lowest_form_eV": 2.45}, {"between": "Mg11 and Mg1", "length_Å": 2.96, "direction": "along ⟨110⟩", "saddle_above_the_lowest_form_eV": 2.45}], "energy_above_the_lowest_form_eV": {"Mg6": 0.0, "Mg5": 0.01, "Mg10": 0.1, "Mg3": 0.12, "Mg12": 0.13, "Mg2": 0.17, "Mg8": 0.17, "Mg9": 0.2, "Mg7": 0.23, "Mg4": 0.28}, "neighbours_of_the_moving_ion": {"at_the_limiting_saddle": "2 O at 1.81 Å, 2 more O at 2.32 Å and 4 Mg at 2.53 to 2.78 Å", "nearest_other_atom_there": "O at 2.73 Å", "nearest_O_there_had_they_not_moved": "1.51 Å", "nearest_O_when_it_is_on_its_lattice_site": "6 at 2.11 Å"}, "by_the_learned_potential_alone": {"barrier_without_size_correction_eV": null, "energies_along_the_limiting_hop_without_size_correction_eV": [0.71, 1.25, 2.21, 2.76, 2.27, 1.42, 0.97], "limiting_hop_bows_by_Å": 0.2}}, "ground_state": {"method": "r²SCAN+U", "program": "dft", "energy_above_hull_meV_per_atom": 30, "magnetic_order": "ferrimagnetic", "kind_of_order_is_decided_in_this_method": false}, "notes_on_the_results": {"notes": ["As the potential relaxes it in this supercell, without DFT, the vacancy is lowest at Mg5. It is 0.02 eV higher at Mg6, 0.51 eV higher at Mg2, 0.52 eV higher at Mg10 and 0.52 eV higher at Mg3.", "The potential's figures are counted from its own lowest form, which it puts 0.02 eV below the one that is lowest in r²SCAN+U.", "The barrier isn't corrected for the strain between the defect and its periodic copies, which is often worth 0.1 eV. The potential's correction, from a cell of 256 atoms (14.6 Å), wasn't applied, since the potential misses r²SCAN+U's energy for a form or saddle here by over 0.2 eV. With the larger cell's energies, the potential's own barrier would go from 2.22 to 2.17 eV. No elastic band was run there, and its forms and saddles were only relaxed again, so one of them may have turned into another. By a sum over point charges, the charge's interaction with its copies makes the barrier too high by about 0.8 eV divided by the static permittivity, which wasn't calculated.", "The supercell's net moment is 0.0 μB with the vacancy at rest, and 0.0 at the saddle. Each form and saddle was first relaxed from one pattern of spins. Its electrons were then converged afresh on the relaxed structure, by a repeat that was mostly in another build of the DFT code, and by direct minimisation. Any cell whose spins had changed on the way, with a rise in energy, was also started from its earlier spins. Where any of those runs lay over 0.015 eV lower, the cell was relaxed anew from that state, and the lower result was kept. Such electronic states lowered 2 forms and 5 saddles, by 0.11 to 0.30 eV. For a cell that was relaxed anew, any steps and moves that these notes give are those of its last relaxation alone. In relaxing a saddle anew, the steps went on while its estimated force constants (the potential's, updated by DFT's forces) had a second negative curvature and the next step would move an atom by over 0.1 Å. The 3d orbitals of the ions on the lattice's sites were started from only one filling, and other states of the spins or orbitals could still shift the barrier.", "On the potential's vacancy and saddle, r²SCAN+U found forces of 0.79 eV/Å (rms). Relaxing them in r²SCAN+U moved atoms by up to 0.16 Å. That took 2 steps for the vacancy and 3 steps for the saddle.", "Of 63 candidate hops, the potential has a finished band for 30. The search dropped 33 of the 63 beforehand, for lying over about 5 eV halfway or for sliding to another resting place. With no correction for the cell's size, it has the limiting hop's top at 2.76 eV. The lowest hops that this calculation left to the potential are one from Mg8 to Mg11, of 2.98 Å along ⟨101⟩, with its top at 2.94 eV; one from Mg9 to Mg4, of 2.98 Å along ⟨101⟩, at 2.97 eV.", "Joining hops into one network in all three directions takes 2.27 eV, by a calculation that rests partly on structures which only the potential relaxed.", "The potential's own barrier has no value, since the vacancy's forms shift against each other by 0.61 eV between supercells of 64 and 256 atoms. Taken as they stand, its energies give 2.22 eV in this supercell. PET-OMat learned the oxides and fluorides of Cr and Fe with a Hubbard U. PET-OMat takes no spins as input, and learned mostly from parallel ones.", "The remaining notes are on the crystal's structure and ground state.", "The crystal's relaxation began in space group P4/mmm with 64 atoms in the primitive cell, and didn't keep that symmetry.", "The lowest calculated mixture of competing phases rests on the fitted energy of Fe, with which that metal's compounds are usually off by 0.1 eV for each of its atoms, and seldom by over 0.3. Alloys and other metal-rich compounds of Fe are left out in r²SCAN+U, and one of them might lower the mixture."]}, "run_times": {"this_property": ["The learned potential PET-OMat, relaxations and nudged elastic bands for a vacancy's hops, then single points of the smaller cell in MACE-MPA-0 (63 atoms, at least 30 paths, minima and saddles relaxed again with 255 atoms): 8.6 min on 16 vCPUs (AMD EPYC).", "The learned potential PET-OMat, finite-difference Hessian to precondition DFT's steps, 38 runs (63 atoms): 23 to 54 s each on 4 vCPUs, summing to 25 min.", "r²SCAN+U single point, 118 runs (63 atoms, 1 k-point, spin-polarised, charged cell): 21 s to 7.2 min each on 4 vCPUs, summing to 2.5 h.", "r²SCAN+U single point, 27 runs (63 atoms, 1 k-point, spin-polarised, charged cell): 12 to 61 s each on 16 vCPUs (Intel Xeon), summing to 9.6 min.", "r²SCAN+U single point, 62 runs (63 atoms, 1 k-point, spin-polarised, charged cell): 27 s to 4.7 min each on 16 vCPUs (Intel Xeon), summing to 1.9 h.", "r²SCAN+U single point, 81 runs (63 atoms, 1 k-point, spin-polarised, charged cell): 64 s to 28 min each on 4 vCPUs, summing to 13 h.", "Together these used 100 vCPU-hours."]}}